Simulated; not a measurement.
{"formula": "Zr6CoIn2", "space_group": "P-62m", "property": "relaxed structure and formation energy", "method": {"name": "r²SCAN", "program": "dft", "known_error": "On magnetic metals in our tests, it missed measured formation enthalpies by 0.08 eV per atom and volumes by 2% on average."}, "notes": ["A learned potential took the relaxation's first steps, and DFT finished it. No distortion of lower symmetry was looked for, except any that an order of spins or orbitals brings, so the crystal may be unstable against one.", "The hull is built from a list of measured and predicted phases of these elements, in the same method. Most of those were relaxed by a learned potential and then loosely by DFT, which in a few left the potential's cell as it was.", "In our tests the cohesive energies of 22 transition metals missed by 0.4 eV per atom on average, and a compound carries its elements' errors in proportion.", "The states at the Fermi level are averaged over about 0.1 eV.", "A label such as Zr1 counts that element's sites, in the structure's order.", "The formation energy is relative to ω-Zr (lower in r²SCAN than its usual form), ferromagnetic fcc Co (lower in r²SCAN than its usual form) and tetragonal In.", "Our list of phases has no other structure of this formula, so none was compared.", "r²SCAN puts the magnetic metals Cr, Fe and Co too low in energy beside many of their compounds, so one that has been made can seem unstable, most of all where that element is among its competing phases. In our tests, the formation energies of CoSb, Co₂P, Zr₂Co, HfCo₂, FeGe, FeSi and Cr₃Si lay about 0.1 to 0.2 eV per atom above measured ones, but those of Pt's alloys with Cr or Fe (CrPt₃, FePt, FePt₃ and Fe₃Pt) lay about as far below."], "caution": "Some of these results are doubtful; see the notes after them.", "structure": {"cell": {"a": 8.125, "c": 3.394}, "sites": [["Zr", "3f", 0.3897, 0, 0], ["Zr", "3g", 0.7608, 0, 0.5], ["Co", "1a", 0, 0, 0], ["In", "2d", "1/3", "2/3", 0.5]], "relaxed_in": "r²SCAN", "before_relaxation": {"source": "a calculated one from the Materials Cloud three-dimensional crystals database, as copied in the data set Massive Atomic Diversity", "space_group": "P-62m", "cell": {"a": 8.032, "c": 3.345}, "sites": [["Zr", "3f", 0.3893, 0, 0], ["Zr", "3g", 0.7584, 0, 0.5], ["Co", "1a", 0, 0, 0], ["In", "2d", "1/3", "2/3", 0.5]]}}, "values": {"formation_energy_eV_per_atom": -0.297, "energy_above_hull_meV_per_atom": 23, "cohesive_energy_eV_per_atom": 5.15, "band_gap_eV": 0.0, "states_at_fermi_level_per_eV_per_atom": 0.84, "unenhanced_sommerfeld_coefficient_mJ_per_K2_per_mol_of_atoms": 1.99, "density_g_per_cm3": 7.15, "volume_Å3_per_atom": 21.56, "magnetic_order": "ferromagnetic", "kind_of_order_is_decided_in_this_method": true, "net_moment_μB_per_formula_unit": 1.62, "dimensions_of_bonding": 3, "is_polar": false, "nearest_neighbours_Å": {"Zr–Co": 2.58, "Zr–In": 3.03}, "neighbours": {"Zr1": "4 In at 3.03 Å, 1 Co at 3.17 Å and 8 Zr (4 at 3.25, 2 at 3.39 and 2 at 3.46 Å)", "Zr2": "2 Co at 2.58 Å (82° apart), 2 In at 3.16 Å and 10 Zr at 3.25 to 3.46 Å", "Co": "9 Zr (6 at 2.58 and 3 at 3.17 Å)", "In": "9 Zr (6 at 3.03 and 3 at 3.16 Å) and 2 In at 3.39 Å"}, "shortest_distances_of_other_pairs_Å": {"Co–Co": 3.39}, "lowest_mixture_of_other_formulas": [{"formula": "Zr3In", "space_group": "Pm-3m", "share_of_atoms": 0.556, "formation_energy_eV_per_atom": -0.298, "structure_is_from": "the Materials Project"}, {"formula": "ZrCo", "space_group": "Pm-3m", "share_of_atoms": 0.222, "formation_energy_eV_per_atom": -0.318, "structure_is_from": "the Materials Project"}, {"formula": "Zr5In3", "space_group": "I4/mcm", "share_of_atoms": 0.222, "formation_energy_eV_per_atom": -0.375, "structure_is_by_analogy": true}], "energy_above_that_mixture_meV_per_atom": 23}, "notes_on_the_results": {"notes": ["The relaxed crystal is itself among the listed phases, one built by analogy with a form of Zr₆CoAl₂.", "DFT often gives a metal weak moments that the real one lacks, so this one's may not be real."]}, "run_times": {"relaxation_and_ground_state": ["r²SCAN single point, 6 runs (9 atoms): from 7 s (300 k-points, light settings) to 2.6 min (576 k-points, spin-polarised) on 4 vCPUs, summing to 6.3 min.", "r²SCAN single point, 4 runs (spin-polarised, light settings): from 29 s (9 atoms, 300 k-points) to 5.8 min (18 atoms, 216 k-points) on 16 vCPUs, summing to 7.5 min.", "r²SCAN single point, 3 runs (18 atoms, spin-polarised): from 24 s (216 k-points, light settings) to 44 s (288 k-points) on one H100 GPU, summing to 93 s.", "r²SCAN relaxation (9 atoms, 275 k-points, spin-polarised, 5 steps): 7.8 min on 4 vCPUs (AMD EPYC 7R32).", "r²SCAN single point with band energies (9 atoms, 576 k-points, bands at 118 k-points, spin-polarised): 84 s on 16 vCPUs (AMD EPYC).", "Together these used 3.3 vCPU-hours and 93 s of an H100."]}}